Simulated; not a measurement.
{"series": "H at one Si vacancy (at Si77, a vacancy of Si) in a stack of HfO₂/SiO₂ on Si(001), by the number of passivating atoms", "what_changes": "the number of passivating atoms", "about": "These values are gathered from the members' own records, and the series may have further members that aren't given here. A pair of members is compared in the methods that have both. The methods disagree on it if two put it in opposite orders, each by more than any stated margin, and it's otherwise too close to tell if one is within that margin. Signs are counted likewise. A percentage is null where the mean size is within the margin. Agreement between methods doesn't show that they're right.", "quantities": [{"quantity": "the binding energy against the free atoms or radicals, in eV, with the Fermi level at mid-gap in Si", "methods_and_checks": ["Plane-wave PAW DFT, with waves that fade out about a cutoff of 510 eV and end at 561, the one k-point (¼, ¼, ¼) and 0.01 eV of Gaussian smearing. The meta-GGA r²SCAN and the screened hybrid HSE06 each relaxed all the atoms, at a fixed lattice. The learned potential PET-MAD proposed the forms. Each defect is in its lowest held charge, and a group such as OH is whole unless a note says otherwise. A layer's band edges are calculated apart, in the same functional on a k-mesh, and lined up by the potential at its inner atoms. They are the bulk material's, and lack a thin layer's confinement, though a monolayer's are those of the lone sheet. A crystal's have r²SCAN's shift from spin–orbit coupling, which nothing else has, and a glass's lie in the tails of its bands. Against 10 measured activation energies of H₂'s reaction with dangling bonds and of the H's loss, with zero-point terms, HSE06 was 0.35 eV off on average (16% of their size). That missed our marks, but beat predicting no change between like cases. The others' mean misses were: HISS 0.36 eV (17%), r²SCAN 0.39 eV (18%). At the Si and Ge of a channel, its barriers counted from H₂ in the gas were on average 0.33 eV too low (21%), and its energies to free an H atom 0.48 eV too high (18%). Some of the measured barriers count from H₂ dissolved in the oxide, which could move that first error by 0.1 eV (6%) either way. Those are all in Si, SiGe, SiC or SiO₂, and no other material's, passivant's or step's energy was checked. r²SCAN's anharmonic X–H stretches were on average 2.6% from 12 measured ones, some of them on free surfaces. That failed our check, as it did no better between like cases than predicting no change. Against 10 measured levels of dangling bonds at Si and SiC under SiO₂, HSE06 was 0.58 eV off on average (28% of the gap). That failed our check, as it did no better between like cases than predicting no change. On Si its +1/0 levels were on average 0.31 eV too low (28%), and its 0/−1 levels 0.13 eV too high (12%). On SiC those of a C adatom over a second-layer C, which may not be the measured centre, were 2.01 eV too high (62%). Against 46 measured levels of main-group defects in bulk crystals, placed in the middle of such stacks' channels, HSE06 gave a value for 43, and was 0.13 eV off on average (7% of the gap). That missed our marks, but beat predicting no change between like cases. Against 24 measured levels of transition metals placed likewise, HSE06 was 0.18 eV off on average (13% of the gap). That passed our check. Against 9 measured levels in insulators, which are less surely assigned, HSE06 gave a value for 7, and was 0.54 eV off on average (8% of the insulator's calculated gap), mostly too low. That missed our marks, but beat predicting no change between like cases. Against 36 measured valence offsets at insulators, HSE06 was 0.73 eV off on average (36% of their size), mostly too low. That missed our marks, but beat predicting no change between like cases. HSE06's isotropic hyperfine couplings were a median of 22% from 9 measured ones. That missed our marks, but beat predicting no change between like cases. For HfO₂/SiO₂ on Si(001), the HSE06 barrier for holes from Si into amorphous SiO₂, as a mean over its interfaces, is 0.61 eV (14%) under the median of 4 laboratories' measurements. For HfO₂/SiO₂ on Si(001), the HSE06 barrier for holes from amorphous HfO₂ into amorphous SiO₂, as a mean over its interfaces, is 0.54 eV (53%) under the median of 2 laboratories' measurements. For HfO₂/SiO₂ on Si(001), the HSE06 barrier for electrons from the valence edge of Si into amorphous SiO₂, as a mean over its interfaces, is 0.63 eV (15%) under the median of 2 laboratories' measurements. "], "members": [{"member": "H", "note": "Bare: In r²SCAN charge +1 lies 0.48 eV lower, by its relaxation alone, once the defect has moved to a site nearby, which isn't counted here. Bare: In r²SCAN charge 0 lies 0.45 eV lower, by its relaxation alone, once the defect has moved to a site nearby, which isn't counted here. Bare: In r²SCAN charge −1 lies 0.15 eV lower, by its relaxation alone, once the defect has moved to a site nearby, which isn't counted here.", "HSE06": 3.27, "HISS": 3.57, "r²SCAN": 3.32}, {"member": "2 H", "note": "Bare: In r²SCAN charge +1 lies 0.46 eV lower, by its relaxation alone, once the defect has moved to a site nearby, which isn't counted here. Bare: In r²SCAN charge 0 lies 0.45 eV lower, by its relaxation alone, once the defect has moved to a site nearby, which isn't counted here. Bare: In r²SCAN charge −1 lies 0.13 eV lower, by its relaxation alone, once the defect has moved to a site nearby, which isn't counted here.", "HSE06": 6.35, "HISS": 6.7, "r²SCAN": 6.51}, {"member": "3 H", "note": "Bare: In r²SCAN charge +1 lies 0.48 eV lower, by its relaxation alone, once the defect has moved to a site nearby, which isn't counted here. Bare: In r²SCAN charge 0 lies 0.45 eV lower, by its relaxation alone, once the defect has moved to a site nearby, which isn't counted here. Bare: In r²SCAN charge −1 lies 0.15 eV lower, by its relaxation alone, once the defect has moved to a site nearby, which isn't counted here.", "HSE06": 9.28, "HISS": 9.91, "r²SCAN": 9.43}, {"member": "4 H", "note": "Bare: In r²SCAN charge +1 lies 0.48 eV lower, by its relaxation alone, once the defect has moved to a site nearby, which isn't counted here. Bare: In r²SCAN charge 0 lies 0.45 eV lower, by its relaxation alone, once the defect has moved to a site nearby, which isn't counted here. Bare: In r²SCAN charge −1 lies 0.15 eV lower, by its relaxation alone, once the defect has moved to a site nearby, which isn't counted here.", "HSE06": 12.38, "HISS": 13.09, "r²SCAN": 12.53}], "agreement": {"margin": 0.05, "all methods": {"on_each_member's_sign": {"agree": 4, "disagree": 0}, "on_each_pair's_order": {"agree": 6, "disagree": 0}}, "HISS against HSE06": {"on_each_member's_sign": {"agree": 4, "disagree": 0}, "on_each_pair's_order": {"agree": 6, "disagree": 0}, "mean_difference": 0.498, "mean_absolute_difference_as_percent_of_the_mean_size": 6.4, "mean_absolute_difference_in_changes_between_members_as_percent_of_their_mean_size": 5.0}, "r²SCAN against HSE06": {"on_each_member's_sign": {"agree": 4, "disagree": 0}, "on_each_pair's_order": {"agree": 6, "disagree": 0}, "mean_difference": 0.127, "mean_absolute_difference_as_percent_of_the_mean_size": 1.6, "mean_absolute_difference_in_changes_between_members_as_percent_of_their_mean_size": 1.1}}}, {"quantity": "the energy that passivation takes up, in eV, with atoms exchanged with their elements and the Fermi level at mid-gap in Si", "methods_and_checks": ["Plane-wave PAW DFT, with waves that fade out about a cutoff of 510 eV and end at 561, the one k-point (¼, ¼, ¼) and 0.01 eV of Gaussian smearing. The meta-GGA r²SCAN and the screened hybrid HSE06 each relaxed all the atoms, at a fixed lattice. The learned potential PET-MAD proposed the forms. Each defect is in its lowest held charge, and a group such as OH is whole unless a note says otherwise. A layer's band edges are calculated apart, in the same functional on a k-mesh, and lined up by the potential at its inner atoms. They are the bulk material's, and lack a thin layer's confinement, though a monolayer's are those of the lone sheet. A crystal's have r²SCAN's shift from spin–orbit coupling, which nothing else has, and a glass's lie in the tails of its bands. Against 10 measured activation energies of H₂'s reaction with dangling bonds and of the H's loss, with zero-point terms, HSE06 was 0.35 eV off on average (16% of their size). That missed our marks, but beat predicting no change between like cases. The others' mean misses were: HISS 0.36 eV (17%), r²SCAN 0.39 eV (18%). At the Si and Ge of a channel, its barriers counted from H₂ in the gas were on average 0.33 eV too low (21%), and its energies to free an H atom 0.48 eV too high (18%). Some of the measured barriers count from H₂ dissolved in the oxide, which could move that first error by 0.1 eV (6%) either way. Those are all in Si, SiGe, SiC or SiO₂, and no other material's, passivant's or step's energy was checked. r²SCAN's anharmonic X–H stretches were on average 2.6% from 12 measured ones, some of them on free surfaces. That failed our check, as it did no better between like cases than predicting no change. Against 10 measured levels of dangling bonds at Si and SiC under SiO₂, HSE06 was 0.58 eV off on average (28% of the gap). That failed our check, as it did no better between like cases than predicting no change. On Si its +1/0 levels were on average 0.31 eV too low (28%), and its 0/−1 levels 0.13 eV too high (12%). On SiC those of a C adatom over a second-layer C, which may not be the measured centre, were 2.01 eV too high (62%). Against 46 measured levels of main-group defects in bulk crystals, placed in the middle of such stacks' channels, HSE06 gave a value for 43, and was 0.13 eV off on average (7% of the gap). That missed our marks, but beat predicting no change between like cases. Against 24 measured levels of transition metals placed likewise, HSE06 was 0.18 eV off on average (13% of the gap). That passed our check. Against 9 measured levels in insulators, which are less surely assigned, HSE06 gave a value for 7, and was 0.54 eV off on average (8% of the insulator's calculated gap), mostly too low. That missed our marks, but beat predicting no change between like cases. Against 36 measured valence offsets at insulators, HSE06 was 0.73 eV off on average (36% of their size), mostly too low. That missed our marks, but beat predicting no change between like cases. HSE06's isotropic hyperfine couplings were a median of 22% from 9 measured ones. That missed our marks, but beat predicting no change between like cases. For HfO₂/SiO₂ on Si(001), the HSE06 barrier for holes from Si into amorphous SiO₂, as a mean over its interfaces, is 0.61 eV (14%) under the median of 4 laboratories' measurements. For HfO₂/SiO₂ on Si(001), the HSE06 barrier for holes from amorphous HfO₂ into amorphous SiO₂, as a mean over its interfaces, is 0.54 eV (53%) under the median of 2 laboratories' measurements. For HfO₂/SiO₂ on Si(001), the HSE06 barrier for electrons from the valence edge of Si into amorphous SiO₂, as a mean over its interfaces, is 0.63 eV (15%) under the median of 2 laboratories' measurements. "], "members": [{"member": "H", "note": "Bare: In r²SCAN charge +1 lies 0.48 eV lower, by its relaxation alone, once the defect has moved to a site nearby, which isn't counted here. Bare: In r²SCAN charge 0 lies 0.45 eV lower, by its relaxation alone, once the defect has moved to a site nearby, which isn't counted here. Bare: In r²SCAN charge −1 lies 0.15 eV lower, by its relaxation alone, once the defect has moved to a site nearby, which isn't counted here.", "HSE06": -1.01, "HISS": -1.31, "r²SCAN": -0.99}, {"member": "2 H", "note": "Bare: In r²SCAN charge +1 lies 0.46 eV lower, by its relaxation alone, once the defect has moved to a site nearby, which isn't counted here. Bare: In r²SCAN charge 0 lies 0.45 eV lower, by its relaxation alone, once the defect has moved to a site nearby, which isn't counted here. Bare: In r²SCAN charge −1 lies 0.13 eV lower, by its relaxation alone, once the defect has moved to a site nearby, which isn't counted here.", "HSE06": -1.82, "HISS": -2.18, "r²SCAN": -1.84}, {"member": "3 H", "note": "Bare: In r²SCAN charge +1 lies 0.48 eV lower, by its relaxation alone, once the defect has moved to a site nearby, which isn't counted here. Bare: In r²SCAN charge 0 lies 0.45 eV lower, by its relaxation alone, once the defect has moved to a site nearby, which isn't counted here. Bare: In r²SCAN charge −1 lies 0.15 eV lower, by its relaxation alone, once the defect has moved to a site nearby, which isn't counted here.", "HSE06": -2.48, "HISS": -3.12, "r²SCAN": -2.43}, {"member": "4 H", "note": "Bare: In r²SCAN charge +1 lies 0.48 eV lower, by its relaxation alone, once the defect has moved to a site nearby, which isn't counted here. Bare: In r²SCAN charge 0 lies 0.45 eV lower, by its relaxation alone, once the defect has moved to a site nearby, which isn't counted here. Bare: In r²SCAN charge −1 lies 0.15 eV lower, by its relaxation alone, once the defect has moved to a site nearby, which isn't counted here.", "HSE06": -3.32, "HISS": -4.05, "r²SCAN": -3.19}], "agreement": {"margin": 0.05, "all methods": {"on_each_member's_sign": {"agree": 4, "disagree": 0}, "on_each_pair's_order": {"agree": 6, "disagree": 0}}, "HISS against HSE06": {"on_each_member's_sign": {"agree": 4, "disagree": 0}, "on_each_pair's_order": {"agree": 6, "disagree": 0}, "mean_difference": -0.508, "mean_absolute_difference_as_percent_of_the_mean_size": 23.5, "mean_absolute_difference_in_changes_between_members_as_percent_of_their_mean_size": 20.7}, "r²SCAN against HSE06": {"on_each_member's_sign": {"agree": 4, "disagree": 0}, "on_each_pair's_order": {"agree": 6, "disagree": 0}, "mean_difference": 0.045, "mean_absolute_difference_as_percent_of_the_mean_size": 2.5, "mean_absolute_difference_in_changes_between_members_as_percent_of_their_mean_size": 6.3}}}, {"quantity": "the level +1/0 with the passivant, in eV over the valence edge of Si", "methods_and_checks": ["Plane-wave PAW DFT, with waves that fade out about a cutoff of 510 eV and end at 561, the one k-point (¼, ¼, ¼) and 0.01 eV of Gaussian smearing. The meta-GGA r²SCAN and the screened hybrid HSE06 each relaxed all the atoms, at a fixed lattice. The learned potential PET-MAD proposed the forms. Each defect is in its lowest held charge, and a group such as OH is whole unless a note says otherwise. A layer's band edges are calculated apart, in the same functional on a k-mesh, and lined up by the potential at its inner atoms. They are the bulk material's, and lack a thin layer's confinement, though a monolayer's are those of the lone sheet. A crystal's have r²SCAN's shift from spin–orbit coupling, which nothing else has, and a glass's lie in the tails of its bands. Against 10 measured activation energies of H₂'s reaction with dangling bonds and of the H's loss, with zero-point terms, HSE06 was 0.35 eV off on average (16% of their size). That missed our marks, but beat predicting no change between like cases. The others' mean misses were: HISS 0.36 eV (17%), r²SCAN 0.39 eV (18%). At the Si and Ge of a channel, its barriers counted from H₂ in the gas were on average 0.33 eV too low (21%), and its energies to free an H atom 0.48 eV too high (18%). Some of the measured barriers count from H₂ dissolved in the oxide, which could move that first error by 0.1 eV (6%) either way. Those are all in Si, SiGe, SiC or SiO₂, and no other material's, passivant's or step's energy was checked. r²SCAN's anharmonic X–H stretches were on average 2.6% from 12 measured ones, some of them on free surfaces. That failed our check, as it did no better between like cases than predicting no change. Against 10 measured levels of dangling bonds at Si and SiC under SiO₂, HSE06 was 0.58 eV off on average (28% of the gap). That failed our check, as it did no better between like cases than predicting no change. On Si its +1/0 levels were on average 0.31 eV too low (28%), and its 0/−1 levels 0.13 eV too high (12%). On SiC those of a C adatom over a second-layer C, which may not be the measured centre, were 2.01 eV too high (62%). Against 46 measured levels of main-group defects in bulk crystals, placed in the middle of such stacks' channels, HSE06 gave a value for 43, and was 0.13 eV off on average (7% of the gap). That missed our marks, but beat predicting no change between like cases. Against 24 measured levels of transition metals placed likewise, HSE06 was 0.18 eV off on average (13% of the gap). That passed our check. Against 9 measured levels in insulators, which are less surely assigned, HSE06 gave a value for 7, and was 0.54 eV off on average (8% of the insulator's calculated gap), mostly too low. That missed our marks, but beat predicting no change between like cases. Against 36 measured valence offsets at insulators, HSE06 was 0.73 eV off on average (36% of their size), mostly too low. That missed our marks, but beat predicting no change between like cases. HSE06's isotropic hyperfine couplings were a median of 22% from 9 measured ones. That missed our marks, but beat predicting no change between like cases. For HfO₂/SiO₂ on Si(001), the HSE06 barrier for holes from Si into amorphous SiO₂, as a mean over its interfaces, is 0.61 eV (14%) under the median of 4 laboratories' measurements. For HfO₂/SiO₂ on Si(001), the HSE06 barrier for holes from amorphous HfO₂ into amorphous SiO₂, as a mean over its interfaces, is 0.54 eV (53%) under the median of 2 laboratories' measurements. For HfO₂/SiO₂ on Si(001), the HSE06 barrier for electrons from the valence edge of Si into amorphous SiO₂, as a mean over its interfaces, is 0.63 eV (15%) under the median of 2 laboratories' measurements. "], "members": [{"member": "H", "note": "Bare: In r²SCAN charge +1 lies 0.48 eV lower, by its relaxation alone, once the defect has moved to a site nearby, which isn't counted here. Bare: In r²SCAN charge 0 lies 0.45 eV lower, by its relaxation alone, once the defect has moved to a site nearby, which isn't counted here. Bare: In r²SCAN charge −1 lies 0.15 eV lower, by its relaxation alone, once the defect has moved to a site nearby, which isn't counted here.", "HSE06": 0.18, "HISS": 0.26, "TASK": 0.0, "r²SCAN": 0.02}, {"member": "2 H", "note": "Bare: In r²SCAN charge +1 lies 0.46 eV lower, by its relaxation alone, once the defect has moved to a site nearby, which isn't counted here. Bare: In r²SCAN charge 0 lies 0.45 eV lower, by its relaxation alone, once the defect has moved to a site nearby, which isn't counted here. Bare: In r²SCAN charge −1 lies 0.13 eV lower, by its relaxation alone, once the defect has moved to a site nearby, which isn't counted here.", "HSE06": -0.08, "HISS": 0.16, "TASK": -0.32, "r²SCAN": -0.23}, {"member": "3 H", "note": "Bare: In r²SCAN charge +1 lies 0.48 eV lower, by its relaxation alone, once the defect has moved to a site nearby, which isn't counted here. Bare: In r²SCAN charge 0 lies 0.45 eV lower, by its relaxation alone, once the defect has moved to a site nearby, which isn't counted here. Bare: In r²SCAN charge −1 lies 0.15 eV lower, by its relaxation alone, once the defect has moved to a site nearby, which isn't counted here.", "HSE06": 0.22, "HISS": 0.29, "TASK": 0.06, "r²SCAN": 0.07}], "agreement": {"margin": 0.05, "HISS against HSE06": {"on_each_member's_sign": {"agree": 2, "disagree": 1}, "on_each_pair's_order": {"agree": 2, "disagree": 0, "too_close_to_tell": 1}, "mean_difference": 0.13, "mean_absolute_difference_as_percent_of_the_mean_size": 81.2, "mean_absolute_difference_in_changes_between_members_as_percent_of_their_mean_size": 56.7}, "TASK against HSE06": {"on_each_member's_sign": {"agree": 2, "disagree": 0, "too_close_to_tell": 1}, "on_each_pair's_order": {"agree": 2, "disagree": 0, "too_close_to_tell": 1}, "mean_difference": -0.193, "mean_absolute_difference_as_percent_of_the_mean_size": 120.8, "mean_absolute_difference_in_changes_between_members_as_percent_of_their_mean_size": 26.7}, "r²SCAN against HSE06": {"on_each_member's_sign": {"agree": 2, "disagree": 0, "too_close_to_tell": 1}, "on_each_pair's_order": {"agree": 2, "disagree": 0, "too_close_to_tell": 1}, "mean_difference": -0.153, "mean_absolute_difference_as_percent_of_the_mean_size": 95.8, "mean_absolute_difference_in_changes_between_members_as_percent_of_their_mean_size": 3.3}}}, {"quantity": "the level 0/−1 with the passivant, in eV over the valence edge of Si", "methods_and_checks": ["Plane-wave PAW DFT, with waves that fade out about a cutoff of 510 eV and end at 561, the one k-point (¼, ¼, ¼) and 0.01 eV of Gaussian smearing. The meta-GGA r²SCAN and the screened hybrid HSE06 each relaxed all the atoms, at a fixed lattice. The learned potential PET-MAD proposed the forms. Each defect is in its lowest held charge, and a group such as OH is whole unless a note says otherwise. A layer's band edges are calculated apart, in the same functional on a k-mesh, and lined up by the potential at its inner atoms. They are the bulk material's, and lack a thin layer's confinement, though a monolayer's are those of the lone sheet. A crystal's have r²SCAN's shift from spin–orbit coupling, which nothing else has, and a glass's lie in the tails of its bands. Against 10 measured activation energies of H₂'s reaction with dangling bonds and of the H's loss, with zero-point terms, HSE06 was 0.35 eV off on average (16% of their size). That missed our marks, but beat predicting no change between like cases. The others' mean misses were: HISS 0.36 eV (17%), r²SCAN 0.39 eV (18%). At the Si and Ge of a channel, its barriers counted from H₂ in the gas were on average 0.33 eV too low (21%), and its energies to free an H atom 0.48 eV too high (18%). Some of the measured barriers count from H₂ dissolved in the oxide, which could move that first error by 0.1 eV (6%) either way. Those are all in Si, SiGe, SiC or SiO₂, and no other material's, passivant's or step's energy was checked. r²SCAN's anharmonic X–H stretches were on average 2.6% from 12 measured ones, some of them on free surfaces. That failed our check, as it did no better between like cases than predicting no change. Against 10 measured levels of dangling bonds at Si and SiC under SiO₂, HSE06 was 0.58 eV off on average (28% of the gap). That failed our check, as it did no better between like cases than predicting no change. On Si its +1/0 levels were on average 0.31 eV too low (28%), and its 0/−1 levels 0.13 eV too high (12%). On SiC those of a C adatom over a second-layer C, which may not be the measured centre, were 2.01 eV too high (62%). Against 46 measured levels of main-group defects in bulk crystals, placed in the middle of such stacks' channels, HSE06 gave a value for 43, and was 0.13 eV off on average (7% of the gap). That missed our marks, but beat predicting no change between like cases. Against 24 measured levels of transition metals placed likewise, HSE06 was 0.18 eV off on average (13% of the gap). That passed our check. Against 9 measured levels in insulators, which are less surely assigned, HSE06 gave a value for 7, and was 0.54 eV off on average (8% of the insulator's calculated gap), mostly too low. That missed our marks, but beat predicting no change between like cases. Against 36 measured valence offsets at insulators, HSE06 was 0.73 eV off on average (36% of their size), mostly too low. That missed our marks, but beat predicting no change between like cases. HSE06's isotropic hyperfine couplings were a median of 22% from 9 measured ones. That missed our marks, but beat predicting no change between like cases. For HfO₂/SiO₂ on Si(001), the HSE06 barrier for holes from Si into amorphous SiO₂, as a mean over its interfaces, is 0.61 eV (14%) under the median of 4 laboratories' measurements. For HfO₂/SiO₂ on Si(001), the HSE06 barrier for holes from amorphous HfO₂ into amorphous SiO₂, as a mean over its interfaces, is 0.54 eV (53%) under the median of 2 laboratories' measurements. For HfO₂/SiO₂ on Si(001), the HSE06 barrier for electrons from the valence edge of Si into amorphous SiO₂, as a mean over its interfaces, is 0.63 eV (15%) under the median of 2 laboratories' measurements. "], "members": [{"member": "H", "note": "Bare: In r²SCAN charge +1 lies 0.48 eV lower, by its relaxation alone, once the defect has moved to a site nearby, which isn't counted here. Bare: In r²SCAN charge 0 lies 0.45 eV lower, by its relaxation alone, once the defect has moved to a site nearby, which isn't counted here. Bare: In r²SCAN charge −1 lies 0.15 eV lower, by its relaxation alone, once the defect has moved to a site nearby, which isn't counted here.", "HSE06": 0.76, "HISS": 1.12, "TASK": 0.6, "r²SCAN": 0.53}, {"member": "2 H", "note": "Bare: In r²SCAN charge +1 lies 0.46 eV lower, by its relaxation alone, once the defect has moved to a site nearby, which isn't counted here. Bare: In r²SCAN charge 0 lies 0.45 eV lower, by its relaxation alone, once the defect has moved to a site nearby, which isn't counted here. Bare: In r²SCAN charge −1 lies 0.13 eV lower, by its relaxation alone, once the defect has moved to a site nearby, which isn't counted here.", "HSE06": 0.98, "HISS": 1.16, "TASK": 0.92, "r²SCAN": 0.77}, {"member": "3 H", "note": "Bare: In r²SCAN charge +1 lies 0.48 eV lower, by its relaxation alone, once the defect has moved to a site nearby, which isn't counted here. Bare: In r²SCAN charge 0 lies 0.45 eV lower, by its relaxation alone, once the defect has moved to a site nearby, which isn't counted here. Bare: In r²SCAN charge −1 lies 0.15 eV lower, by its relaxation alone, once the defect has moved to a site nearby, which isn't counted here.", "HISS": 1.27, "TASK": 0.85, "r²SCAN": 0.72}]}, {"quantity": "the level −1/−2 with the passivant, in eV over the valence edge of Si", "methods_and_checks": ["Plane-wave PAW DFT, with waves that fade out about a cutoff of 510 eV and end at 561, the one k-point (¼, ¼, ¼) and 0.01 eV of Gaussian smearing. The meta-GGA r²SCAN and the screened hybrid HSE06 each relaxed all the atoms, at a fixed lattice. The learned potential PET-MAD proposed the forms. Each defect is in its lowest held charge, and a group such as OH is whole unless a note says otherwise. A layer's band edges are calculated apart, in the same functional on a k-mesh, and lined up by the potential at its inner atoms. They are the bulk material's, and lack a thin layer's confinement, though a monolayer's are those of the lone sheet. A crystal's have r²SCAN's shift from spin–orbit coupling, which nothing else has, and a glass's lie in the tails of its bands. Against 10 measured activation energies of H₂'s reaction with dangling bonds and of the H's loss, with zero-point terms, HSE06 was 0.35 eV off on average (16% of their size). That missed our marks, but beat predicting no change between like cases. The others' mean misses were: HISS 0.36 eV (17%), r²SCAN 0.39 eV (18%). At the Si and Ge of a channel, its barriers counted from H₂ in the gas were on average 0.33 eV too low (21%), and its energies to free an H atom 0.48 eV too high (18%). Some of the measured barriers count from H₂ dissolved in the oxide, which could move that first error by 0.1 eV (6%) either way. Those are all in Si, SiGe, SiC or SiO₂, and no other material's, passivant's or step's energy was checked. r²SCAN's anharmonic X–H stretches were on average 2.6% from 12 measured ones, some of them on free surfaces. That failed our check, as it did no better between like cases than predicting no change. Against 10 measured levels of dangling bonds at Si and SiC under SiO₂, HSE06 was 0.58 eV off on average (28% of the gap). That failed our check, as it did no better between like cases than predicting no change. On Si its +1/0 levels were on average 0.31 eV too low (28%), and its 0/−1 levels 0.13 eV too high (12%). On SiC those of a C adatom over a second-layer C, which may not be the measured centre, were 2.01 eV too high (62%). Against 46 measured levels of main-group defects in bulk crystals, placed in the middle of such stacks' channels, HSE06 gave a value for 43, and was 0.13 eV off on average (7% of the gap). That missed our marks, but beat predicting no change between like cases. Against 24 measured levels of transition metals placed likewise, HSE06 was 0.18 eV off on average (13% of the gap). That passed our check. Against 9 measured levels in insulators, which are less surely assigned, HSE06 gave a value for 7, and was 0.54 eV off on average (8% of the insulator's calculated gap), mostly too low. That missed our marks, but beat predicting no change between like cases. Against 36 measured valence offsets at insulators, HSE06 was 0.73 eV off on average (36% of their size), mostly too low. That missed our marks, but beat predicting no change between like cases. HSE06's isotropic hyperfine couplings were a median of 22% from 9 measured ones. That missed our marks, but beat predicting no change between like cases. For HfO₂/SiO₂ on Si(001), the HSE06 barrier for holes from Si into amorphous SiO₂, as a mean over its interfaces, is 0.61 eV (14%) under the median of 4 laboratories' measurements. For HfO₂/SiO₂ on Si(001), the HSE06 barrier for holes from amorphous HfO₂ into amorphous SiO₂, as a mean over its interfaces, is 0.54 eV (53%) under the median of 2 laboratories' measurements. For HfO₂/SiO₂ on Si(001), the HSE06 barrier for electrons from the valence edge of Si into amorphous SiO₂, as a mean over its interfaces, is 0.63 eV (15%) under the median of 2 laboratories' measurements. "], "members": [{"member": "H", "note": "Bare: In r²SCAN charge +1 lies 0.48 eV lower, by its relaxation alone, once the defect has moved to a site nearby, which isn't counted here. Bare: In r²SCAN charge 0 lies 0.45 eV lower, by its relaxation alone, once the defect has moved to a site nearby, which isn't counted here. Bare: In r²SCAN charge −1 lies 0.15 eV lower, by its relaxation alone, once the defect has moved to a site nearby, which isn't counted here.", "HSE06": 1.39, "HISS": 1.66, "TASK": 1.29}, {"member": "2 H", "note": "Bare: In r²SCAN charge +1 lies 0.46 eV lower, by its relaxation alone, once the defect has moved to a site nearby, which isn't counted here. Bare: In r²SCAN charge 0 lies 0.45 eV lower, by its relaxation alone, once the defect has moved to a site nearby, which isn't counted here. Bare: In r²SCAN charge −1 lies 0.13 eV lower, by its relaxation alone, once the defect has moved to a site nearby, which isn't counted here.", "HSE06": 1.41, "HISS": 1.77, "TASK": 1.42}]}]}